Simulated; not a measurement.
{"property": "binding energies and charge levels of a defect pair", "host": "bulk 2H-MoS₂", "formula": "MoS2", "space_group": "P6_3/mmc", "defect": "C on a site of S next to Se on a site of S", "symbol": "C_S–Se_S", "method": "The defects' values and the gaps are calculated by DFT, and not measured. The main ones are the hybrid HSE06's, with r²SCAN's beside them where those were obtained. The program is the DFT code, a plane-wave PAW code, at 420 eV, with one mean-value k-point in each supercell. In every functional the cell is held at the measured lattice, and the host's sites and the distances between them are r²SCAN's. At each charge r²SCAN relaxed many starts in the small cell (sites, bonds made or broken, spins and random moves), and the best of those in the main cell. HSE06 then relaxed the best few at the charges that might be stable, with further starts where a carrier might settle on one atom. Charged cells have Kumagai and Oba's correction (Phys. Rev. B 89, 195205), by our own code, with the static permittivity. Band edges are the perfect crystal's in the same functional, a hybrid's from a coarse mesh plus r²SCAN's change to a fine one, and they aren't shifted to the measured gap. As a check of the size, r²SCAN's lowest structures were relaxed again in the large cell. There is no spin–orbit coupling, dispersion term or vibrational energy. Each run's spin is collinear and fixed. Open shells with no net spin were tried only on dangling bonds in a covalent crystal, or where some moments had turned over by themselves. Holes on separate anions were mostly tried only with parallel spins, so their net spin is undecided.", "known_error": "Against 60 measured levels of pairs, most of them in Si and none a deep one in an oxide, this method's HSE06 missed by 0.09 eV on average and by at most 0.42, so close levels or spins may be in the wrong order, and 14 of the 60 came out metastable or at or beyond a band's edge. Against 18 measured binding energies HSE06 missed by 0.21 eV on average and by at most 0.74, nearly always binding too strongly. Other functionals' values weren't checked against measurements. Levels in wide-gap oxides and nitrides are probably less sure, since they move with the share of exact exchange. The large cell moved about 95% of r²SCAN's levels and bindings by 0.09 eV or less, though it tends to move a layered host's further. Searching 61 defects again, with three times the random moves, found a lower state in HSE06 for 5 of them, by 0.2 to 0.5 eV, and at 7 of 183 stable charges.", "definitions": "The two parts are nearest neighbours of their kinds of site, and an interstitial lies beside its partner or on an atom beside it. A binding energy is the separate parts' energy less the pair's, so it's positive where they attract. At a fixed charge the parts share it in the cheapest way that their counted states allow, which may leave a hole (h⁺) or an electron (e⁻) to the crystal. At a given Fermi level each has its own stable charge, and electrons come and go at that level. A neutral defect is the lowest of its neutral state and its charged ones with their carriers given to the crystal, at the band's edge or self-trapped. Each charge has the lowest sites, shape and spin that were found for it, so a level may join states on unlike sites. Levels are thermodynamic. Stable charges, structures and unlabelled values are HSE06's. A level at or just beyond an edge is of a localised state, and may lie inside the real gap, above all where HSE06's is too narrow. Another functional's values are for the same charges, from its own valence band, and may lie outside its own gap. They're left out where no such state was obtained in it, or its lowest isn't counted. A state isn't counted if a carrier has over 30% of its weight spread on the far half of the atoms, so shallow, hydrogen-like levels are missing, and such a donor or acceptor shows as charged across the gap. Nor is one in which the host breaks down at an extreme charge, by joining its anions with more holes than the parts bring or by further atoms leaving their sites, though most that have a milder charge's shape do count, as do most pairs with v_O at +2. Such states weren't searched in full. A state's energy is its cell's less the perfect cell's, with its electrons exchanged at the valence band's top and no reservoir for its atoms. Its nearest atoms are in Å from its middle. An atom's moment is the spin in its share of the cell, which can be a neighbour's dangling bond's. A small v is a vacancy.", "notes_with_values_in_HSE06_unless_they_name_another_method": ["Some of these results are doubtful; see the notes after them."], "band_gap_eV": {"HSE06": 1.44, "r2SCAN": 1.0}, "binding_energies": {"at_fixed_charge": [{"reaction": "C_S(0) + Se_S(0) → C_S–Se_S(0)", "binding_eV": {"HSE06": 0.12, "r2SCAN": 0.11, "r2SCAN_in_the_large_cell": 0.11}}, {"reaction": "C_S(-1) + Se_S(0) → C_S–Se_S(-1)", "binding_eV": {"HSE06": 0.02, "r2SCAN": 0.03, "r2SCAN_in_the_large_cell": 0.03}}, {"reaction": "C_S(-2) + Se_S(0) → C_S–Se_S(-2)", "binding_eV": {"HSE06": 0.02, "r2SCAN": 0.03, "r2SCAN_in_the_large_cell": 0.06}}], "by_fermi_level_in_HSE06": [{"fermi_level": "the valence band's top", "reaction": "C_S(0) + Se_S(0) → C_S–Se_S(0)", "binding_eV": {"HSE06": 0.12}}, {"fermi_level": "mid-gap", "reaction": "C_S(-1) + Se_S(0) → C_S–Se_S(0) + e⁻", "binding_eV": {"HSE06": 0.04}}, {"fermi_level": "the conduction band's bottom", "reaction": "C_S(-2) + Se_S(0) → C_S–Se_S(-2)", "binding_eV": {"HSE06": 0.02}}], "between_neutral_defects_in_HSE06": {"binding_eV": {"HSE06": 0.12}, "with_their_carriers_in_the_crystal": []}, "further_apart_in_r2SCAN": {"charge": -2, "about": "Some pairings beyond nearest neighbours, on the nearest pair's kinds of site, each relaxed once at its spin, with no search. A negative energy means that it's bound more strongly.", "pairings": [{"sites_apart_Å": 4.44, "energy_above_the_nearest_pair_eV": {"r2SCAN": 0.06}}, {"sites_apart_Å": 4.44, "energy_above_the_nearest_pair_eV": {"r2SCAN": 0.07}}, {"sites_apart_Å": 4.77, "energy_above_the_nearest_pair_eV": {"r2SCAN": 0.01}}, {"sites_apart_Å": 4.77, "energy_above_the_nearest_pair_eV": {"r2SCAN": 0.02}}]}}, "stable_charges_in_HSE06": [0, -1, -2], "charge_transition_levels": [{"transition": "(0/-1)", "above_valence_band_eV": {"HSE06": 0.73, "r2SCAN": 0.47, "r2SCAN_in_the_large_cell": 0.45}, "below_conduction_band_in_HSE06_eV": 0.7}, {"transition": "(-1/-2)", "above_valence_band_eV": {"HSE06": 1.41, "r2SCAN": 1.06, "r2SCAN_in_the_large_cell": 1.01}, "below_conduction_band_in_HSE06_eV": 0.03}], "parts_alone": {"C_S": {"stable_charges_in_HSE06": [0, -1, -2], "charge_transition_levels": [{"transition": "(0/-1)", "above_valence_band_eV": {"HSE06": 0.63, "r2SCAN": 0.38, "r2SCAN_in_the_large_cell": 0.37}, "below_conduction_band_in_HSE06_eV": 0.8}, {"transition": "(-1/-2)", "above_valence_band_eV": {"HSE06": 1.41, "r2SCAN": 1.06, "r2SCAN_in_the_large_cell": 1.03}, "below_conduction_band_in_HSE06_eV": 0.03}]}, "Se_S": {"stable_charges_in_HSE06": [0], "charge_transition_levels": []}}, "states": [{"method": "HSE06", "charge": 0, "stable_for_fermi_levels_eV": [0.0, 0.73], "net_spin_μB": 0, "structure": "One C lies 0.80 Å from a 3-fold site of S, with 3 Mo at 2.01 Å and 1 Se at 2.54 Å. One Se lies on a 3-fold site of S, with 3 Mo at 2.53 Å, 1 C at 2.54 Å and 6 S at 3.22 Å. Those two atoms are 2.54 Å apart.", "energy_eV": {"HSE06": -3912.28}, "of_which_Kumagai_Oba_correction_eV": 0, "nearest_atoms": ["C 0.00 0.00 -1.27", "Se 0.00 0.00 1.27", "Mo 1.59 0.92 -0.47", "Mo -1.60 0.92 -0.47", "Mo 0.00 -1.84 -0.46", "S 3.21 -0.01 1.02", "S -3.21 -0.01 1.03", "S -1.61 -2.78 1.03", "S -1.60 2.79 1.03", "S 1.60 2.79 1.02", "S 1.61 -2.78 1.03", "S -3.13 -0.01 -2.05", "S -1.56 2.72 -2.05", "S 3.14 -0.01 -2.05", "S 1.57 -2.71 -2.05", "S -1.57 -2.72 -2.05", "S 1.56 2.72 -2.05"], "next_state_found": {"method": "HSE06", "higher_by_eV": {"HSE06": 0.1}, "net_spin_μB": 0, "structure": "One Se lies on a 3-fold site of S, with 3 Mo at 2.50 to 2.52 Å and 5 S at 3.15 to 3.20 Å. One C lies 0.75 Å from a 3-fold site of S, with 3 Mo at 2.01 Å and 1 S at 2.44 Å. Those two atoms are 3.25 Å apart."}}, {"method": "HSE06", "charge": -1, "stable_for_fermi_levels_eV": [0.73, 1.41], "net_spin_μB": 1, "structure": "One Se lies on a 3-fold site of S, with 3 Mo at 2.51 Å and 7 S at 3.18 to 3.20 Å. One C lies 0.58 Å from a 3-fold site of S, with 3 Mo at 2.04 Å and 1 S at 2.64 Å. Those two atoms are 3.92 Å apart. Its largest moments, in μB, are 0.54 on C.", "energy_eV": {"HSE06": -3911.547}, "of_which_Kumagai_Oba_correction_eV": 0.142, "nearest_atoms": ["Se -0.78 0.45 -1.74", "C 0.78 -0.45 1.74", "Mo 2.32 0.44 2.75", "Mo -0.75 0.44 2.75", "Mo 0.78 -2.22 2.75", "Mo 0.81 -0.48 -3.44", "Mo -0.79 2.30 -3.43", "Mo -2.39 -0.48 -3.43", "S 0.78 -0.45 4.38", "S -0.78 -3.15 1.18", "S 2.34 2.26 1.18", "S -0.78 2.26 1.19", "S 2.34 -3.15 1.18", "S 3.91 -0.45 1.18", "S -2.35 -0.45 1.19", "S 2.39 0.45 -1.91", "S 0.80 -2.31 -1.91", "S 0.80 3.21 -1.91", "S -2.38 -2.31 -1.91", "S -3.97 0.45 -1.91", "S -2.38 3.21 -1.91", "S -0.79 0.45 -4.94"]}, {"method": "HSE06", "charge": -2, "stable_for_fermi_levels_eV": [1.41, 1.44], "net_spin_μB": 0, "structure": "One Se lies on a 3-fold site of S, with 3 Mo at 2.51 Å and 7 S at 3.18 to 3.21 Å. One C lies 0.53 Å from a 3-fold site of S, with 3 Mo at 2.01 to 2.02 Å. Those two atoms are 3.86 Å apart.", "energy_eV": {"HSE06": -3910.139}, "of_which_Kumagai_Oba_correction_eV": 0.553, "nearest_atoms": ["Se -0.78 0.45 -1.71", "C 0.78 -0.45 1.71", "Mo -0.71 0.41 2.76", "Mo 0.78 -2.17 2.76", "Mo 2.27 0.41 2.76", "Mo 0.81 -0.47 -3.41", "Mo -2.39 -0.47 -3.40", "Mo -0.79 2.30 -3.41", "S 0.78 -0.45 4.44", "S 2.35 2.25 1.20", "S -0.77 -3.16 1.20", "S -0.79 2.25 1.21", "S 2.33 -3.16 1.20", "S 3.91 -0.44 1.20", "S -2.35 -0.44 1.21", "S 2.39 0.45 -1.88", "S 0.80 -2.30 -1.88", "S 0.80 3.21 -1.88", "S -2.38 -2.30 -1.88", "S -3.97 0.46 -1.88", "S -2.38 3.21 -1.88", "S -0.79 0.45 -4.92"], "next_state_found": {"method": "HSE06", "higher_by_eV": {"HSE06": 0.05}, "net_spin_μB": 0, "structure": "One C lies 0.57 Å from a 3-fold site of S, with 3 Mo at 2.01 Å. One Se lies 0.30 Å from a 3-fold site of S, with 3 Mo at 2.52 Å, 1 C at 2.83 Å and 6 S at 3.19 Å. Those two atoms are 2.83 Å apart."}}], "search": {"charges_tried": [-4, -3, -2, -1, 0, 1, 2], "r2SCAN_relaxations_in_the_small_cell": 324, "r2SCAN_relaxations_in_the_main_cell": 19, "HSE06_relaxations": 9}, "host_crystal": {"lattice": "measured (Physical Review B 65, 0921051, 2002), with the atoms relaxed in r²SCAN", "primitive_cell_Å": ["3.1690 0.0000 0.0000", "-1.5845 2.7444 0.0000", "0.0000 0.0000 12.3240"], "atoms_Å": ["Mo 0.0000 1.8296 3.0810", "Mo 1.5845 0.9148 9.2430", "S 0.0000 1.8296 7.6898", "S 1.5845 0.9148 4.6342", "S 1.5845 0.9148 1.5278", "S 0.0000 1.8296 10.7962"], "static_permittivity_in_r2SCAN_xx_yy_zz": [14.9, 14.9, 6.0], "supercells": {"small": {"atoms": 72, "nearest_image_Å": 11}, "main": {"atoms": 120, "nearest_image_Å": 12.7, "matrix": [[4, 0, 0], [0, -1, -1], [3, 5, 0]], "k_point": [0.23, 0.27, 0.25]}, "large": {"atoms": 240, "nearest_image_Å": 17.6}}}, "notes_on_the_results": {"notes_with_values_in_HSE06_unless_they_name_another_method": ["C_S–Se_S(-1) has its parts in two layers, facing each other across the gap between them.", "C_S–Se_S(-2) has its parts in two layers, facing each other across the gap between them."]}, "run_times": ["search of many r²SCAN relaxations, four at a time, in the small cell, 10 runs (72 atoms): 1,011 to 2,742 s each on 16 vCPUs (AMD EPYC, Intel Xeon).", "r²SCAN relaxation, in the main cell, 26 runs: 61 to 162 s each on 8 vCPUs (AMD EPYC).", "HSE06 band edges, in the primitive cell (6 atoms): 14 s on 32 vCPUs (AMD EPYC).", "r²SCAN band edges, in the primitive cell, 2 runs (6 atoms): 10 s each on 32 vCPUs (AMD EPYC).", "HSE06 relaxation, in the main cell, 10 runs: 6 to 12 s each on one H100.", "r²SCAN relaxation, in the large cell: 50 s on 32 vCPUs (AMD EPYC).", "r²SCAN relaxation, in the large cell, 3 runs: 6 to 9 s each on one H100."]}